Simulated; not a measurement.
{"formula": "TaVRu", "space_group": "I4mm", "property": "electric field gradients and quadrupole couplings", "method": {"name": "r²SCAN", "program": "dft", "known_error": "In our tests on 74 crystals, none a known magnet or with a U, 83 quadrupole couplings lay typically 10% from the measured ones, but small ones can be far off, and in four salts with nearly degenerate d orbitals Fe's Mössbauer splittings were mostly 1.6 to 3 times too large."}, "notes": ["The gradients are for atoms at rest. Vzz is the tensor's principal value of largest size. A coupling is the size of eQVzz/h, for the isotope's tabulated quadrupole moment Q (Stone, IAEA, INDC(NDS)-0833, 2021).", "Spin–orbit coupling is left out, which can move the gradients at and beside Ta. In our tests it moved some heavy elements' by next to nothing, and Bi's in Bi₂Se₃ by over half.", "The gradients are those of the magnetic state, whose order, uneven filling of the orbitals or slight distortion can give a site a gradient or an asymmetry that the structure's symmetry forbids. Where it makes a site's atoms differ, the largest is given. An NQR line leaves out the hyperfine field of that order, which would split it."], "caution": "Some of these results are doubtful; see the notes after them.", "values": {"sites": {"Ta": {"Vzz_1e21_V_per_m2": 5.78, "asymmetry": 0.0, "isotope": "181Ta", "quadrupole_coupling_size_MHz": 443, "highest_NQR_line_MHz": 94.9}, "V": {"Vzz_1e21_V_per_m2": 0.44, "asymmetry": 0.0, "Vzz_axis": "along c", "isotope": "51V", "quadrupole_coupling_size_MHz": 0.55, "highest_NQR_line_MHz": 0.118}, "Ru": {"Vzz_1e21_V_per_m2": -2.87, "asymmetry": 0.0, "isotope": "101Ru", "quadrupole_coupling_size_MHz": 32.0, "highest_NQR_line_MHz": 9.59}}}, "structure": {"cell": {"a": 3.084, "c": 9.398}, "sites": [["Ta", "2a", 0, 0, 0], ["V", "2a", 0, 0, 0.3312], ["Ru", "2a", 0, 0, 0.6714]], "relaxed_in": "r²SCAN", "starting_structure": "a calculated one from the Alexandria database"}, "ground_state": {"method": "r²SCAN", "program": "dft", "energy_above_hull_meV_per_atom": 56, "magnetic_order": "antiferromagnetic", "kind_of_order_is_decided_in_this_method": false}, "notes_on_the_results": {"notes": ["By Löwdin's projections, V's d orbitals hold 3.88 electrons, and dxy + dx²−y² − (dxz + dyz)/2 − dz² is −0.06, with z along the axis of Vzz. These counts move charge from anions to cations, so they compare only between sites with like neighbours, and to about 0.03 electron. A positive imbalance makes Vzz more positive, but uneven p orbitals, which aren't counted, often outweigh it.", "At Ta and Ru, a coarser mesh of k-points may change the gradient by up to a quarter, or by 0.04 × 10²¹ V/m² where it is small.", "The remaining notes are on the crystal's structure and ground state.", "The magnetic order is undecided, since the lowest states are too close to rank with confidence. DFT often gives a metal weak moments that the real one lacks, so this one's may not be real."]}, "run_times": {"this_property": ["r²SCAN single point with electric field gradients, 2 runs (6 atoms, spin-polarised): 25 s (2,048 k-points) and 41 s (4,332 k-points) on 16 vCPUs (AMD EPYC).", "r²SCAN single point (6 atoms, 2,250 k-points, spin-polarised): 26 s on 16 vCPUs (AMD EPYC).", "Together these used 25 vCPU-minutes."]}}